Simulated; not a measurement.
{"formula": "Ga2Sn2S5", "space_group": "Pna2_1", "property": "the gap in a hybrid whose share of exact exchange follows the crystal's screening", "method": {"name": "a dielectric-dependent hybrid, starting from the crystal as relaxed in r²SCAN", "program": "dft", "run_in": "DD-r²SCANH with spin–orbit coupling", "in_general": "DD-r²SCANH is r²SCAN with a share 1/ε∞ of exact exchange at every range. Elements beyond Ni bring spin–orbit coupling, except beside some lanthanides. Zero-point motion, narrowing wide gaps by up to 1 eV, is omitted. Allowing for both, over 39 solids (Riemelmoser et al., 2026, Nat. Commun. 17, 8323) its mean error was 0.1 eV for gaps under 4.5 eV and 0.4 above. HSE06 rivals it only below 2 eV. The DFT code gives the permittivity and the levels, and our own scripts find the band edges among them.", "caveats": ["This hybrid has no fitted number, but its authors chose r²SCAN as its base by agreement with measured band gaps, and this crystal may have been among those compared."]}, "notes": ["The DFT code calculated the crystal as relaxed in r²SCAN, with no atom moved, in the dielectric-dependent hybrid DD-r²SCANH, which here is r²SCAN with 13.6% exact exchange at every range."], "structure": {"cell": {"a": 12.554, "b": 6.328, "c": 10.973}, "sites": [["Ga", "4a", 0.1815, 0.1546, 0], ["Ga", "4a", 0.2307, 0.6471, 0.1663], ["Sn", "4a", 0.0215, 0.4469, 0.5256], ["Sn", "4a", 0.0377, 0.0496, 0.297], ["S", "4a", 0.0059, 0.1438, 0.0588], ["S", "4a", 0.0597, 0.6469, 0.2416], ["S", "4a", 0.1736, 0.9802, 0.8157], ["S", "4a", 0.2131, 0.4904, 0.6424], ["S", "4a", 0.228, 0.4956, 0.9799]], "relaxed_in": "r²SCAN", "starting_structure": "a measured one from the Crystallography Open Database"}, "values": {"band_gap_by_DD-r²SCANH_in_eV": 2.55, "excess_of_the_least_direct_gap_over_the_band_gap_by_DD-r²SCANH_in_eV": 0.09, "electronic_permittivity_by_r²SCAN": 7.35}, "notes_on_the_results": {"notes": ["That share is the inverse of the electronic permittivity, which by perturbation theory in r²SCAN is 7.35, the mean of the principal values 7.00, 7.16 and 7.88.", "Band gap in DD-r²SCANH, with spin–orbit coupling: 2.55 eV, indirect, from a point near k = (0, 0.16, 0) to a point near k = (0.5, 0.33, 0.04). The least direct gap is 2.64 eV, at a point near k = (0, 0.27, 0). Without the coupling the band gap is 2.61 eV. The change that the coupling makes was found on a coarser k-mesh. Here k is in the reciprocal axes of the conventional cell."]}, "run_times": {"this_calculation": ["r²SCAN DFPT permittivity and Born charges with their ground state (36 atoms, 24 k-points, further k-points of its own for the field's response): 4.3 min on 16 vCPUs (AMD EPYC).", "r²SCAN-based global hybrid single point with band energies (36 atoms, 8 k-points, bands at 7 k-points): 5.6 min on 32 vCPUs (Intel Xeon).", "r²SCAN-based global hybrid single point with band energies (36 atoms, 4 k-points, bands at 10 k-points): 6.5 min on 16 vCPUs (AMD EPYC).", "r²SCAN+SOC single point with band energies (36 atoms, 8 k-points, with a search for the band edges over many further k-points): 57 s on 16 vCPUs (AMD EPYC).", "r²SCAN-based global hybrid+SOC single point with band energies (36 atoms, 4 k-points, bands at 4 k-points): 61 min on 16 vCPUs (AMD EPYC).", "Together these used 22 vCPU-hours."]}}